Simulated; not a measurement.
{"formula": "Ba2MnScTe5", "space_group": "Cmc2_1", "property": "phonon spectrum", "method": {"name": "harmonic phonons by finite displacements in r²SCAN+rVV10", "program": "The DFT code for the forces and phonopy 4.13 for the interpolation, with our own scripts for the force constants and sums", "known_error": "In our tests on crystals that r²SCAN makes magnetic metals, the highest optical frequency at Γ, without any longitudinal shift, was typically 4% from the measured one and at worst 19% (12 crystals), but it gave a stable ferromagnet (hcp Co) a large imaginary mode in two programs."}, "notes": ["The force constants are from frozen waves at 6 distinct wavevectors, on a superlattice that is at least 8 Å across. The softest waves were calculated again with more k-points.", "The electrons are smeared by 0.15 eV, which weakens any anomaly that comes from the Fermi surface.", "On a superlattice under 10 Å across the displacements may be off by 5% or more, since it has few of the long waves on which they rest.", "The sums over the modes are given whether or not the crystal survives to each temperature, and leave out anharmonicity, thermal expansion, the electrons' part and the spins' part.", "The k-points can move a metal's low modes far: in our tests a denser mesh raised one by half in one metal, and made a large imaginary one real in another.", "An instability that the Fermi surface causes between the calculated wavevectors could be missed, as could a weak one to a uniform strain.", "The Debye temperature is that of a Debye spectrum with the same mean frequency, and can lie far from the usual one, which rests on the sound waves.", "The dispersion's lines are in the reciprocal axes of the conventional cell, and run from Γ up to the wave that doubles the primitive cell. A point with * is interpolated, which is least sure for the lowest branches, and can make a real mode imaginary. On a superlattice under 10 Å across, a low mode with * can be off by half or more, as one was in our test of HfVGe.", "Wavevectors q are in the reciprocal axes of the conventional cell. After ≡ comes the shortest equivalent one.", "The values leave out spin–orbit coupling.", "The remaining notes are on the crystal's structure and ground state.", "r²SCAN+rVV10 can give a metal moments that are too large, or that the real one lacks, and can choose the wrong order."], "values": {"has_imaginary_modes": false, "highest_frequency_cm-1": 224, "optical_frequencies_at_gamma_cm-1": [21, 34, 34, 39, 40, 44, 50, 52, 53, 55, 57, 59, 62, 64, 66, 66, 74, 76, 77, 83, 83, 85, 86, 87, 92, 92, 95, 101, 101, 104, 108, 109, 113, 116, 116, 120, 121, 122, 124, 158, 158, 176, 179, 191, 191, 199, 200, 207, 209, 221, 224], "frequencies_at_zone_boundary_cm-1": {"q = (1, 0, 0) ≡ (0, 1, 0)": [14, 25, 27, 29, 30, 33, 38, 40, 42, 48, 48, 54, 55, 59, 62, 62, 68, 69, 70, 72, 74, 74, 75, 77, 86, 87, 88, 88, 95, 96, 98, 101, 104, 107, 108, 112, 114, 118, 120, 121, 123, 125, 158, 158, 177, 179, 192, 193, 199, 200, 207, 210, 221, 223], "q = (0, 0, 1/2)": [14, 14, 26, 26, 30, 30, 41, 41, 43, 43, 50, 50, 56, 56, 62, 62, 64, 64, 70, 70, 74, 74, 83, 83, 88, 88, 91, 91, 95, 95, 98, 98, 106, 106, 112, 112, 117, 117, 121, 121, 123, 123, 158, 158, 177, 177, 191, 191, 200, 200, 208, 208, 222, 222], "q = (1, 0, 1/2) ≡ (0, 1, 1/2)": [20, 20, 31, 31, 35, 35, 41, 41, 44, 44, 48, 48, 57, 57, 59, 59, 62, 62, 72, 72, 74, 74, 78, 78, 88, 88, 92, 92, 95, 95, 97, 97, 104, 104, 112, 112, 115, 115, 120, 120, 124, 124, 158, 158, 177, 177, 192, 192, 200, 200, 209, 209, 222, 222], "q = (1/2, 1/2, 1/2)": [37, 37, 42, 42, 46, 46, 53, 53, 58, 58, 61, 61, 64, 64, 67, 67, 71, 71, 78, 78, 83, 83, 85, 85, 89, 89, 91, 91, 97, 97, 106, 106, 109, 109, 112, 112, 117, 117, 119, 119, 129, 129, 155, 155, 171, 171, 184, 184, 201, 201, 206, 206, 218, 218], "q = (1/2, 1/2, 0)": [38, 40, 42, 44, 45, 48, 48, 52, 56, 57, 59, 61, 64, 64, 68, 71, 72, 74, 76, 77, 81, 84, 86, 86, 87, 87, 91, 92, 97, 98, 102, 105, 110, 111, 111, 114, 116, 118, 118, 122, 127, 129, 155, 156, 171, 171, 184, 185, 200, 201, 205, 207, 217, 218]}, "dispersion_cm-1": {"(ζ, 0, 0)": {"ζ = 0": [0, 0, 0, 21, 34, 34, 39, 40, 44, 50, 52, 53, 55, 57, 59, 62, 64, 65, 67, 74, 76, 77, 83, 83, 85, 85, 87, 91, 92, 95, 101, 101, 104, 108, 109, 113, 116, 116, 120, 121, 122, 124, 158, 158, 176, 179, 191, 191, 199, 200, 207, 209, 221, 224], "ζ = 1/2*": [38, 39, 42, 43, 45, 48, 48, 52, 57, 58, 60, 60, 62, 65, 67, 71, 72, 74, 76, 79, 79, 84, 85, 86, 87, 89, 90, 93, 96, 98, 102, 106, 109, 110, 112, 114, 117, 117, 119, 122, 127, 129, 155, 156, 171, 172, 184, 184, 200, 201, 205, 207, 217, 218], "ζ = 1": [14, 25, 27, 29, 30, 33, 38, 40, 42, 48, 48, 54, 55, 59, 62, 62, 68, 69, 70, 72, 74, 74, 75, 77, 86, 87, 88, 88, 95, 96, 98, 101, 104, 107, 108, 112, 114, 118, 120, 121, 123, 125, 158, 158, 177, 179, 192, 193, 199, 200, 207, 210, 221, 223]}, "(0, ζ, 0)": {"ζ = 0": [0, 0, 0, 21, 34, 34, 39, 40, 44, 50, 52, 53, 55, 57, 59, 62, 64, 65, 67, 74, 76, 77, 83, 83, 85, 85, 87, 91, 92, 95, 101, 101, 104, 108, 109, 113, 116, 116, 120, 121, 122, 124, 158, 158, 176, 179, 191, 191, 199, 200, 207, 209, 221, 224], "ζ = 1/2*": [9, 15, 20, 26, 31, 33, 38, 40, 45, 50, 51, 54, 55, 56, 62, 62, 64, 68, 69, 72, 74, 75, 80, 81, 86, 86, 88, 89, 95, 95, 99, 101, 104, 108, 108, 113, 113, 118, 119, 121, 124, 124, 158, 158, 176, 179, 192, 192, 199, 200, 207, 210, 221, 223], "ζ = 1": [14, 25, 27, 29, 30, 33, 38, 40, 42, 48, 48, 54, 55, 59, 62, 62, 68, 69, 70, 72, 74, 74, 75, 77, 86, 87, 88, 88, 95, 96, 98, 101, 104, 107, 108, 112, 114, 118, 120, 121, 123, 125, 158, 158, 177, 179, 192, 193, 199, 200, 207, 210, 221, 223]}, "(0, 0, ζ)": {"ζ = 0": [0, 0, 0, 21, 34, 34, 39, 40, 44, 50, 52, 53, 55, 57, 59, 62, 64, 65, 67, 74, 76, 77, 83, 83, 85, 85, 87, 91, 92, 95, 101, 101, 104, 108, 109, 113, 116, 116, 120, 121, 122, 124, 158, 158, 176, 179, 191, 191, 199, 200, 207, 209, 221, 224], "ζ = 1/4*": [7, 13, 17, 20, 34, 36, 36, 41, 43, 48, 51, 51, 55, 58, 60, 62, 62, 66, 66, 75, 75, 75, 83, 83, 86, 88, 88, 92, 92, 95, 99, 102, 103, 108, 110, 112, 116, 117, 120, 122, 122, 124, 158, 158, 176, 178, 191, 191, 199, 200, 207, 208, 221, 223], "ζ = 1/2": [14, 14, 26, 26, 30, 30, 41, 41, 43, 43, 50, 50, 56, 56, 62, 62, 64, 64, 70, 70, 74, 74, 83, 83, 88, 88, 91, 91, 95, 95, 98, 98, 106, 106, 112, 112, 117, 117, 121, 121, 123, 123, 158, 158, 177, 177, 191, 191, 200, 200, 208, 208, 222, 222]}}, "density_of_states": {"bin_width_cm-1": 20, "percent_of_modes": [1, 7, 16, 16, 16, 16, 5, 2, 6, 6, 7, 2]}, "mean_frequency_cm-1": 103, "mean_frequency_by_element_cm-1": {"Ba": 81, "Mn": 165, "Sc": 165, "Te": 88}, "debye_temperature_of_the_mean_frequency_K": 198, "widest_gap_cm-1": 26, "branch_groups": [{"branches": 42, "range_cm-1": [0, 129], "kinetic_energy_percent": {"Te": 66, "Ba": 28}}, {"branches": 2, "range_cm-1": [155, 165], "kinetic_energy_percent": {"Sc": 72, "Te": 19}}, {"branches": 8, "range_cm-1": [171, 210], "kinetic_energy_percent": {"Sc": 45, "Mn": 35, "Te": 19}}, {"branches": 2, "range_cm-1": [217, 224], "kinetic_energy_percent": {"Mn": 75, "Te": 23}}], "zero_point_energy_meV_per_atom": 19.2, "vibrational_free_energy_meV_per_atom": {"50 K": 18, "100 K": 9, "200 K": -21, "298 K": -64, "600 K": -238, "1000 K": -530}, "vibrational_entropy_J_per_K_mol_atoms": {"50 K": 9.3, "100 K": 21.2, "200 K": 36.6, "298 K": 46.2, "600 K": 63.4, "1000 K": 76.1}, "isochoric_heat_capacity_J_per_K_mol_atoms": {"50 K": 13.6, "100 K": 20.4, "200 K": 23.6, "298 K": 24.3, "600 K": 24.8, "1000 K": 24.9}, "isochoric_specific_heat_at_298_K_J_per_g_K": 0.216, "mean_on_site_force_constant_N_per_m": {"Ba": 60, "Mn": 102, "Sc": 77, "Te": 71}, "rms_displacement_along_one_axis_at_298_K_Å": {"Ba": 0.126, "Mn": 0.142, "Sc": 0.119, "Te": 0.129}, "rms_displacement_along_one_axis_at_0_K_Å": {"Ba": 0.043, "Mn": 0.053, "Sc": 0.052, "Te": 0.044}, "rms_displacement_by_axis_at_298_K_Å": {"Ba": {"a": 0.103, "b": 0.14, "c": 0.133}, "Mn": {"a": 0.135, "b": 0.144, "c": 0.145}, "Sc": {"a": 0.108, "b": 0.129, "c": 0.12}, "Te": {"a": 0.117, "b": 0.132, "c": 0.138}}}, "structure": {"cell": {"a": 4.462, "b": 19.718, "c": 13.869}, "sites": [["Ba", "4a", 0, 0.1247, 0], ["Ba", "4a", 0, 0.1256, 0.3668], ["Mn", "4a", 0, 0.4377, 0.1038], ["Sc", "4a", 0, 0.2, 0.6982], ["Te", "4a", 0, 0.0439, 0.7067], ["Te", "4a", 0, 0.3065, 0.0505], ["Te", "4a", 0, 0.3016, 0.3355], ["Te", "4a", 0, 0.3442, 0.6837], ["Te", "4a", 0, 0.4993, 0.9369]], "relaxed_in": "r²SCAN+rVV10", "starting_structure": "a calculated one from the Alexandria database"}, "ground_state": {"method": "r²SCAN+rVV10", "program": "dft", "energy_above_hull_meV_per_atom": 48, "magnetic_order": "ferromagnetic"}, "notes_on_the_results": {"notes": ["The zone's boundary is listed only where a wave doubles the cell. The softest mode there has 50% of its kinetic energy on Te and 44% on Ba, and moves the atoms mostly along c. Ba moves furthest.", "The forces are those of its calculated ferromagnetic order at 0 K."]}, "run_times": {"this_property": ["r²SCAN+rVV10 single point, 182 runs (spin-polarised): from 90 s (18 atoms, 80 k-points) to 15 min (36 atoms, 96 k-points) on 16 vCPUs (Intel Xeon), summing to 14 h.", "phonopy, phonon spectrum and thermal properties from given force constants (18 atoms): 2 s on 4 vCPUs (AMD EPYC).", "phonopy, phonon density of states from given force constants (18 atoms): 2 s on 4 vCPUs (AMD EPYC).", "phonopy, phonon dispersion from given force constants (18 atoms): 2 s on 4 vCPUs (AMD EPYC).", "Together these used 230 vCPU-hours."]}}